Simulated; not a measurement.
{"material": "amorphous Zr₇₇Nb₂₃ oxide", "nominal_atomic_percent": {"Nb": 7.38, "O": 67.9, "Zr": 24.72}, "how_its_cells_were_made": "The learned potential PET-MAD-S 1.6 cooled 6 melts of about 102 atoms (starting temperature 3500 to 4100 K) at 77 to 91 K/ps, with its pressure corrected to DFT's, to 45% of their starting temperature, and then to 300 K in a few ps. VASP, in r²SCAN+rVV10 without spin, then relaxed each glass's atoms and volume at 0 K. Springs kept the hot anions from pairing. So fast a quench leaves more disorder than a real glass has, and the composition may really crystallise or unmix.", "cell": "Number 1 of 6. One cell's values scatter about the glass's.", "atoms_in_the_cell": {"Nb": 8, "O": 70, "Zr": 25}, "structure": {"method": "A learned potential's quench, last relaxed in r²SCAN+rVV10 by our DFT code.", "cubic_cell_side_angstrom": 10.822, "positions_angstrom": {"Nb": [[9.24, 6.15, 2.44], [1.92, 4.26, 9.2], [4.81, 7.85, 6.48], [6.47, 7.09, 10.34], [3.06, 1.62, 0.65], [8.6, 9.99, 3.04], [9.74, 8.67, 9.16], [7.96, 3.69, 10.32]], "O": [[4.18, 0.02, 1.26], [6.42, 3.67, 8.95], [8.69, 3.81, 6.65], [0.64, 4.58, 4.95], [8.2, 2.17, 8.99], [3.41, 5.66, 9.19], [7.02, 2.54, 5.1], [8.77, 5.01, 9.37], [3.07, 1.17, 9.76], [10.37, 9.59, 2.43], [3.7, 4.85, 1.92], [5.61, 4.01, 3.73], [7.11, 5.84, 2.98], [2.85, 7.07, 0.63], [4.82, 2.54, 1.17], [8.42, 0.95, 2.27], [1.19, 2.21, 5.8], [8.91, 0.1, 4.76], [7.63, 8.91, 4.49], [0.67, 3.8, 2.23], [9.08, 4.9, 1.09], [9.61, 2.55, 0.08], [3.62, 0.89, 5.47], [6.48, 0.54, 10.5], [10.55, 10.42, 9.8], [6.91, 9.8, 2.13], [6.42, 4.73, 6.58], [5.55, 7.26, 1.27], [1.34, 7.4, 5.6], [0.5, 2.98, 8.67], [8.74, 7.76, 7.59], [9.08, 4.31, 3.56], [5.35, 8.68, 10.04], [1.24, 0.97, 0.89], [3.42, 3.22, 8.49], [2.28, 6.36, 3.45], [7.3, 3.02, 1.35], [1.07, 5.66, 10.18], [2.77, 1.54, 2.95], [10.05, 7.3, 4.09], [1.72, 4.78, 7.27], [6.57, 5.23, 0.12], [2.43, 9.26, 10.4], [1.6, 0.15, 7.35], [8.12, 7.85, 10.14], [5.6, 7.2, 4.94], [6.14, 6.41, 8.57], [10.76, 8.13, 10.63], [1.47, 9.97, 4.69], [5.35, 0.82, 3.51], [4.06, 5.99, 6.56], [2.19, 9.26, 2.24], [3.72, 9.05, 5.55], [0.24, 6.66, 1.96], [5.04, 2.6, 6.85], [10.63, 1.75, 3.67], [10.24, 9.41, 6.31], [8.44, 10.06, 8.59], [4.58, 8.87, 3.03], [0.57, 8.1, 8.16], [3.23, 3.73, 4.78], [4.58, 10.8, 8.08], [8.38, 7.8, 2.15], [6.31, 8.79, 7.14], [8.29, 6.25, 5.6], [10.19, 5.63, 7.3], [6.99, 0.49, 7.04], [3.22, 8.1, 7.88], [2.34, 3.51, 0.13], [9.85, 1.46, 7.05]], "Zr": [[0.82, 9.86, 0.72], [7.38, 4.59, 4.69], [7.15, 2.5, 7.16], [1.06, 7.97, 3.5], [1.54, 2.87, 3.84], [6.25, 10.26, 8.91], [2.43, 5.49, 5.36], [6.39, 7.86, 3.16], [4.84, 4.63, 7.99], [3.52, 10.55, 3.73], [2.12, 7.41, 9.54], [1.87, 9.14, 6.71], [9.56, 2.83, 2.16], [10.77, 3.69, 6.69], [3.33, 1.33, 7.55], [5.56, 4.44, 1.79], [8.02, 5.68, 7.57], [6.29, 1.02, 1.59], [0.02, 0.55, 5.45], [1.88, 5.36, 1.4], [10.12, 7.2, 6.11], [8.1, 9.77, 6.38], [10.04, 1.43, 9.1], [3.99, 8.74, 1.03], [4.94, 2.37, 4.78]]}}, "density": {"method": "The volume that VASP's r²SCAN+rVV10 gave after the learned potential's quench.", "known_error": "It was 4% from the measured density (root mean square) in 45 oxide glasses and dense films.", "g_per_cm3": 5.43}, "thermal_conductivity": {"method": "Calculated by the harmonic theory of Allen and Feldman, in r²SCAN+rVV10 without spin, by our plane-wave PAW DFT code. That relaxed the cell's atoms again at its volume, to 0.003 eV/Å, and found its force constants by perturbation theory, at 500 eV and Γ. They were interpolated to 4×4×4 wavevectors, with the long-ranged forces of the Born charges. A mode's diffusivity sums its couplings to the others by the heat flux, and we gave that sum's delta function a Gaussian's standard deviation of 1.1 meV, which is four spacings of the lower half of the modes. The modes have Bose–Einstein statistics, and the structure is frozen at every temperature. Anharmonicity, the long free paths of sound waves, any electrons' heat and a film's interfaces are left out.", "known_error": "It usually reads low, and it failed its check on films. For about 55 bulk oxide glasses at room temperature, it gave a median 0.8 of the measured value, and 0.65 to 1.1 for eight in ten. About a quarter of those were measured as diffusivities, which we multiplied by our own heat capacities. For 19 oxide and nitride films the median was 0.8 too, but that range was 0.5 to 1.6, and it predicted the changes between one laboratory's films no better than assuming none. In–Zn and In–Ga–Zn oxides read 0.45 to 0.75, and no oxide of Hf or Zr could be checked. Other temperatures are nearly unchecked, and the cold values can be much lower still, as Si₃N₄'s was at 100 K.", "at_300_k_w_per_m_k": 1.04, "along_x_y_and_z_at_300_k_w_per_m_k": [1.03, 1.03, 1.07], "by_temperature_w_per_m_k": {"100 K": 0.496, "150 K": 0.709, "200 K": 0.86, "250 K": 0.966, "300 K": 1.04, "400 K": 1.13, "500 K": 1.18, "600 K": 1.21}}, "dielectric_response": {"method": "Perturbation theory in r²SCAN+rVV10 by our DFT code, on a shifted 2×2×2 mesh, with the ions' part from the harmonic modes at Γ. One soft mode can dominate that part in a cell.", "known_error": "These weren't themselves checked against measurements. In 356 oxide cells both constants were a median 2% above those of a method in VASP, whose static constant erred by about 25% against measured oxides. That one was 1.6 to 1.8 times too high for five of nine films with much La or Zr, and only 0.4 to 0.6 of the four highest measured constants, those of Nb₂O₅, SrTa₂O₆, LaLuO₃ and a bismuth borate.", "electronic_dielectric_constant": 4.93, "static_dielectric_constant": 23.8, "mean_born_charges_e": {"Nb": 6.04, "O": -2.58, "Zr": 5.29}}, "run_times": ["r²SCAN+rVV10 relaxation, perturbation theory with a field and Allen–Feldman sums in our DFT code (103 atoms): 529 s on 16 vCPUs (AMD EPYC)."]}